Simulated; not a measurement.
{"material": "amorphous Al₀.₉Si₀.₁O₁.₃₃N₀.₁₅ on GaN", "family": "amorphous insulators on GaN and silicon carbide", "design": {"channel": "GaN", "host": "Al", "guest": "Si", "share": 0.1, "nitrogen": 0.1}, "what": "one periodic stack of amorphous Al₀.₉Si₀.₁O₁.₃₃N₀.₁₅ and GaN(0001), with two interfaces", "formula": "Al46Ga120H18N128O76Si5", "method": "Quenched from the melt with the learned potential PET-MAD, and partly relaxed in r²SCAN with the channel's inner planes held. The barriers use this stack's line-up, HSE06 edges for the channel, and dielectric-dependent PBE0 edges for the vibrating glass. The channel is two mirrored halves, whose backs are capped with hydrogen and face each other across a gap.", "check_against_measurements": {"summary": "Barriers for holes were compared with 18 photoemission values from three groups, mostly of simple oxides on GaN. A change of insulator within one group's values was 0.63 eV off, against 1.03 eV for predicting no change, but among the metal oxides alone it was hardly better than predicting no change. Barriers for electrons failed the same check (1.6 eV off, no better than no change), and oxynitrides, the interface's own dipole and the other properties are unchecked.", "properties": {"barrier for holes": {"bar": "missed, with an error in a change of 0.63 eV, where 0.5 was allowed and predicting no change gives 1.03", "least_change_taken_as_resolved": "0.65 eV"}}, "failed": {"barrier for electrons": "an error in a change of 1.63 eV, against a bar of 0.50 and 1.60 for predicting no change"}}, "known_limit": "Against 12 measured cases on GaN and SiC, ten of this method's conduction edges were within about 0.8 eV, as often high as low. MgO's was about 3 eV too low, and that of an oxide of Al and Ti 1.5 eV too high. So a change in the barrier for electrons between insulators was no better than predicting none.", "caveats": ["By our own rule, a cell is partly crystallised if its cations' strongest Bragg peak is over half a perfect crystal's. Glassy ones have 0.15 to 0.4 of it, and some lie between.", "The hybrid's gaps of these glasses can miss those of real films by about 2 eV either way. Silica's is 9.9 eV against a measured 8.9 (Afanas'ev and Stesmans, 2000), and MgO's barriers on GaN are 2.3 eV for holes and 0.1 for electrons, against a measured 1.2 and 2.8 (Supardan and colleagues, 2019)."], "against_photoemission": "This very pair wasn't compared. In the check's Al₂O₃ on GaN, the insulator's conduction edge over the channel's valence edge is 0.13 eV above the median of 3 series of measurements (whose values span 0.8 eV), and the barrier for holes is within 0.1 eV of the median of 2 series of measurements (whose values span 0.8 eV). Nitrogen moves the valence edge, and this design may miss by another amount.", "quench_ps": 13.8, "partly_crystallised": false, "strongest_bragg_peak_of_the_cations": 0.232, "barriers_ev": {"electrons": 2.148, "holes": 1.273}, "r2scan_gap_at_one_k_point_ev": 1.954, "largest_force_left_ev_angstrom": 0.129, "structure_from_learned_potential": {"lattice_angstrom": [[9.567, 5.524, 0.0], [-9.567, 5.524, 0.0], [0.0, 0.0, 47.52]], "sites_fractional": [["Ga", 0.9998, 0.5028, 0.5891], ["Ga", 0.17, 0.8446, 0.5907], ["Ga", 0.0001, 0.0042, 0.5915], ["Ga", 0.1641, 0.334, 0.5873], ["Ga", 0.3317, 0.6648, 0.5868], ["Ga", 0.3381, 0.1704, 0.5909], ["Ga", 0.5064, 0.5042, 0.5889], ["Ga", 0.6644, 0.8346, 0.5899], ["Ga", 0.4982, 0.9979, 0.5924], ["Ga", 0.6699, 0.3319, 0.5871], ["Ga", 0.8345, 0.6736, 0.591], ["Ga", 0.8334, 0.1658, 0.5935], ["N", 0.166, 0.6733, 0.5776], ["N", 0.3361, 0.0054, 0.5766], ["N", 0.1692, 0.1669, 0.5775], ["N", 0.3363, 0.4983, 0.5759], ["N", 0.4994, 0.8333, 0.5761], ["N", 0.5017, 0.3352, 0.5765], ["N", 0.6698, 0.6716, 0.5763], ["N", 0.8327, 0.0006, 0.5778], ["N", 0.6664, 0.1618, 0.5771], ["N", 0.8338, 0.507, 0.5767], ["N", 0.0003, 0.8374, 0.5774], ["N", 0.9974, 0.3354, 0.5759], ["Ga", 0.166, 0.6679, 0.5357], ["Ga", 0.3344, 0.0008, 0.536], ["Ga", 0.1671, 0.1657, 0.5359], ["Ga", 0.334, 0.4994, 0.5349], ["Ga", 0.5009, 0.8345, 0.5355], ["Ga", 0.4995, 0.3329, 0.5354], ["Ga", 0.6677, 0.6678, 0.5355], ["Ga", 0.8334, 0.0007, 0.5364], ["Ga", 0.6668, 0.1645, 0.5361], ["Ga", 0.8335, 0.5017, 0.5355], ["Ga", 0.0, 0.8341, 0.5361], ["Ga", 0.9983, 0.3327, 0.5355], ["N", 0.0, 0.5, 0.5223], ["N", 0.1667, 0.8333, 0.5223], ["N", 0.0, 0.0, 0.5223], ["N", 0.1667, 0.3333, 0.5223], ["N", 0.3333, 0.6667, 0.5223], ["N", 0.3333, 0.1667, 0.5223], ["N", 0.5, 0.5, 0.5223], ["N", 0.6667, 0.8333, 0.5223], ["N", 0.5, 0.0, 0.5223], ["N", 0.6667, 0.3333, 0.5223], ["N", 0.8333, 0.6667, 0.5223], ["N", 0.8333, 0.1667, 0.5223], ["Ga", 0.0, 0.5, 0.4811], ["Ga", 0.1667, 0.8333, 0.4811], ["Ga", 0.0, 0.0, 0.4811], ["Ga", 0.1667, 0.3333, 0.4811], ["Ga", 0.3333, 0.6667, 0.4811], ["Ga", 0.3333, 0.1667, 0.4811], ["Ga", 0.5, 0.5, 0.4811], ["Ga", 0.6667, 0.8333, 0.4811], ["Ga", 0.5, 0.0, 0.4811], ["Ga", 0.6667, 0.3333, 0.4811], ["Ga", 0.8333, 0.6667, 0.4811], ["Ga", 0.8333, 0.1667, 0.4811], ["N", 0.1667, 0.6667, 0.4677], ["N", 0.3333, 1.0, 0.4677], ["N", 0.1667, 0.1667, 0.4677], ["N", 0.3333, 0.5, 0.4677], ["N", 0.5, 0.8333, 0.4677], ["N", 0.5, 0.3333, 0.4677], ["N", 0.6667, 0.6667, 0.4677], ["N", 0.8333, 1.0, 0.4677], ["N", 0.6667, 0.1667, 0.4677], ["N", 0.8333, 0.5, 0.4677], ["N", 0.0, 0.8333, 0.4677], ["N", 1.0, 0.3333, 0.4677], ["Ga", 0.1667, 0.6667, 0.4265], ["Ga", 0.3333, 1.0, 0.4265], ["Ga", 0.1667, 0.1667, 0.4265], ["Ga", 0.3333, 0.5, 0.4265], ["Ga", 0.5, 0.8333, 0.4265], ["Ga", 0.5, 0.3333, 0.4265], ["Ga", 0.6667, 0.6667, 0.4265], ["Ga", 0.8333, 1.0, 0.4265], ["Ga", 0.6667, 0.1667, 0.4265], ["Ga", 0.8333, 0.5, 0.4265], ["Ga", 0.0, 0.8333, 0.4265], ["Ga", 1.0, 0.3333, 0.4265], ["N", 0.0, 0.5, 0.413], ["N", 0.1667, 0.8333, 0.413], ["N", 0.0, 0.0, 0.413], ["N", 0.1667, 0.3333, 0.413], ["N", 0.3333, 0.6667, 0.413], ["N", 0.3333, 0.1667, 0.413], ["N", 0.5, 0.5, 0.413], ["N", 0.6667, 0.8333, 0.413], ["N", 0.5, 0.0, 0.413], ["N", 0.6667, 0.3333, 0.413], ["N", 0.8333, 0.6667, 0.413], ["N", 0.8333, 0.1667, 0.413], ["Ga", 0.0, 0.5, 0.3718], ["Ga", 0.1667, 0.8333, 0.3718], ["Ga", 0.0, 0.0, 0.3718], ["Ga", 0.1667, 0.3333, 0.3718], ["Ga", 0.3333, 0.6667, 0.3718], ["Ga", 0.3333, 0.1667, 0.3718], ["Ga", 0.5, 0.5, 0.3718], ["Ga", 0.6667, 0.8333, 0.3718], ["Ga", 0.5, 0.0, 0.3718], ["Ga", 0.6667, 0.3333, 0.3718], ["Ga", 0.8333, 0.6667, 0.3718], ["Ga", 0.8333, 0.1667, 0.3718], ["N", 0.1667, 0.6667, 0.3584], ["N", 0.3333, 1.0, 0.3584], ["N", 0.1667, 0.1667, 0.3584], ["N", 0.3333, 0.5, 0.3584], ["N", 0.5, 0.8333, 0.3584], ["N", 0.5, 0.3333, 0.3584], ["N", 0.6667, 0.6667, 0.3584], ["N", 0.8333, 1.0, 0.3584], ["N", 0.6667, 0.1667, 0.3584], ["N", 0.8333, 0.5, 0.3584], ["N", 0.0, 0.8333, 0.3584], ["N", 1.0, 0.3333, 0.3584], ["H", 0.3333, 1.0, 0.3369], ["H", 0.1667, 0.1667, 0.3369], ["H", 0.3333, 0.5, 0.3369], ["H", 0.5, 0.8333, 0.3369], ["H", 0.6667, 0.6667, 0.3369], ["H", 0.6667, 0.1667, 0.3369], ["H", 0.8333, 0.5, 0.3369], ["H", 0.0, 0.8333, 0.3369], ["H", 1.0, 0.3333, 0.3369], ["Ga", 0.0021, 0.5024, 0.002], ["Ga", 0.1675, 0.8367, 0.0024], ["Ga", 0.9957, 0.9932, 0.0023], ["Ga", 0.1712, 0.342, 0.0026], ["Ga", 0.339, 0.67, 0.9988], ["Ga", 0.3356, 0.1706, 0.9968], ["Ga", 0.5046, 0.5019, 0.9998], ["Ga", 0.6671, 0.8334, 0.001], ["Ga", 0.5014, 0.9992, 0.0003], ["Ga", 0.6695, 0.3252, 0.9967], ["Ga", 0.8344, 0.6661, 0.9991], ["Ga", 0.8448, 0.1694, 0.9976], ["N", 0.1715, 0.6708, 0.0138], ["N", 0.3353, 0.0058, 0.0126], ["N", 0.1678, 0.1689, 0.0122], ["N", 0.3371, 0.5047, 0.0144], ["N", 0.5006, 0.8332, 0.0141], ["N", 0.5035, 0.331, 0.0116], ["N", 0.671, 0.6688, 0.0135], ["N", 0.8335, 1.0, 0.0143], ["N", 0.6733, 0.1625, 0.0129], ["N", 0.8309, 0.4969, 0.0123], ["N", 0.0001, 0.8306, 0.0154], ["N", 0.0026, 0.3364, 0.0146], ["Ga", 0.168, 0.6671, 0.0548], ["Ga", 0.3342, 0.0018, 0.0543], ["Ga", 0.1676, 0.1669, 0.0542], ["Ga", 0.3344, 0.5014, 0.0549], ["Ga", 0.4998, 0.8332, 0.0547], ["Ga", 0.5008, 0.3326, 0.0534], ["Ga", 0.6675, 0.6671, 0.0544], ["Ga", 0.8329, 0.0006, 0.0548], ["Ga", 0.6684, 0.1665, 0.0538], ["Ga", 0.8319, 0.4992, 0.0539], ["Ga", 0.9993, 0.8323, 0.0555], ["Ga", 0.9993, 0.3328, 0.0552], ["N", 0.0, 0.5, 0.0681], ["N", 0.1667, 0.8333, 0.0681], ["N", 0.0, 0.0, 0.0681], ["N", 0.1667, 0.3333, 0.0681], ["N", 0.3333, 0.6667, 0.0681], ["N", 0.3333, 0.1667, 0.0681], ["N", 0.5, 0.5, 0.0681], ["N", 0.6667, 0.8333, 0.0681], ["N", 0.5, 0.0, 0.0681], ["N", 0.6667, 0.3333, 0.0681], ["N", 0.8333, 0.6667, 0.0681], ["N", 0.8333, 0.1667, 0.0681], ["Ga", 0.0, 0.5, 0.1093], ["Ga", 0.1667, 0.8333, 0.1093], ["Ga", 0.0, 0.0, 0.1093], ["Ga", 0.1667, 0.3333, 0.1093], ["Ga", 0.3333, 0.6667, 0.1093], ["Ga", 0.3333, 0.1667, 0.1093], ["Ga", 0.5, 0.5, 0.1093], ["Ga", 0.6667, 0.8333, 0.1093], ["Ga", 0.5, 0.0, 0.1093], ["Ga", 0.6667, 0.3333, 0.1093], ["Ga", 0.8333, 0.6667, 0.1093], ["Ga", 0.8333, 0.1667, 0.1093], ["N", 0.1667, 0.6667, 0.1228], ["N", 0.3333, 1.0, 0.1228], ["N", 0.1667, 0.1667, 0.1228], ["N", 0.3333, 0.5, 0.1228], ["N", 0.5, 0.8333, 0.1228], ["N", 0.5, 0.3333, 0.1228], ["N", 0.6667, 0.6667, 0.1228], ["N", 0.8333, 1.0, 0.1228], ["N", 0.6667, 0.1667, 0.1228], ["N", 0.8333, 0.5, 0.1228], ["N", 0.0, 0.8333, 0.1228], ["N", 1.0, 0.3333, 0.1228], ["Ga", 0.1667, 0.6667, 0.164], ["Ga", 0.3333, 1.0, 0.164], ["Ga", 0.1667, 0.1667, 0.164], ["Ga", 0.3333, 0.5, 0.164], ["Ga", 0.5, 0.8333, 0.164], ["Ga", 0.5, 0.3333, 0.164], ["Ga", 0.6667, 0.6667, 0.164], ["Ga", 0.8333, 1.0, 0.164], ["Ga", 0.6667, 0.1667, 0.164], ["Ga", 0.8333, 0.5, 0.164], ["Ga", 0.0, 0.8333, 0.164], ["Ga", 1.0, 0.3333, 0.164], ["N", 0.0, 0.5, 0.1774], ["N", 0.1667, 0.8333, 0.1774], ["N", 0.0, 0.0, 0.1774], ["N", 0.1667, 0.3333, 0.1774], ["N", 0.3333, 0.6667, 0.1774], ["N", 0.3333, 0.1667, 0.1774], ["N", 0.5, 0.5, 0.1774], ["N", 0.6667, 0.8333, 0.1774], ["N", 0.5, 0.0, 0.1774], ["N", 0.6667, 0.3333, 0.1774], ["N", 0.8333, 0.6667, 0.1774], ["N", 0.8333, 0.1667, 0.1774], ["Ga", 0.0, 0.5, 0.2186], ["Ga", 0.1667, 0.8333, 0.2186], ["Ga", 0.0, 0.0, 0.2186], ["Ga", 0.1667, 0.3333, 0.2186], ["Ga", 0.3333, 0.6667, 0.2186], ["Ga", 0.3333, 0.1667, 0.2186], ["Ga", 0.5, 0.5, 0.2186], ["Ga", 0.6667, 0.8333, 0.2186], ["Ga", 0.5, 0.0, 0.2186], ["Ga", 0.6667, 0.3333, 0.2186], ["Ga", 0.8333, 0.6667, 0.2186], ["Ga", 0.8333, 0.1667, 0.2186], ["N", 0.1667, 0.6667, 0.2321], ["N", 0.3333, 1.0, 0.2321], ["N", 0.1667, 0.1667, 0.2321], ["N", 0.3333, 0.5, 0.2321], ["N", 0.5, 0.8333, 0.2321], ["N", 0.5, 0.3333, 0.2321], ["N", 0.6667, 0.6667, 0.2321], ["N", 0.8333, 1.0, 0.2321], ["N", 0.6667, 0.1667, 0.2321], ["N", 0.8333, 0.5, 0.2321], ["N", 0.0, 0.8333, 0.2321], ["N", 1.0, 0.3333, 0.2321], ["H", 0.3333, 1.0, 0.2536], ["H", 0.1667, 0.1667, 0.2536], ["H", 0.3333, 0.5, 0.2536], ["H", 0.5, 0.8333, 0.2536], ["H", 0.6667, 0.6667, 0.2536], ["H", 0.6667, 0.1667, 0.2536], ["H", 0.8333, 0.5, 0.2536], ["H", 0.0, 0.8333, 0.2536], ["H", 1.0, 0.3333, 0.2536], ["Al", 0.5421, 0.3489, 0.6417], ["Al", 0.2428, 0.9915, 0.7556], ["Al", 0.3473, 0.9728, 0.8115], ["O", 0.8789, 0.2619, 0.7175], ["N", 0.093, 0.241, 0.6803], ["O", 0.5442, 0.403, 0.8205], ["O", 0.9006, 0.557, 0.7205], ["O", 0.226, 0.8811, 0.7842], ["O", 0.2055, 0.9816, 0.829], ["O", 0.635, 0.027, 0.9224], ["N", 0.9165, 0.1785, 0.9596], ["O", 0.012, 0.9199, 0.6843], ["O", 0.6996, 0.1246, 0.8128], ["Al", 0.9247, 0.947, 0.7135], ["Al", 0.8346, 0.5763, 0.7996], ["Al", 0.5914, 0.0259, 0.8404], ["Al", 0.4089, 0.6147, 0.8888], ["O", 0.8156, 0.4311, 0.819], ["O", 0.5289, 0.6981, 0.7253], ["O", 0.3521, 0.4812, 0.9118], ["Al", 0.3123, 0.6736, 0.8408], ["O", 0.3317, 0.638, 0.6253], ["Al", 0.2881, 0.6276, 0.6984], ["Si", 0.7992, 0.8051, 0.773], ["Al", 0.511, 0.8457, 0.9436], ["O", 0.862, 0.6923, 0.961], ["O", 0.5258, 0.7734, 0.9079], ["O", 0.0136, 0.1058, 0.7333], ["Al", 0.0508, 0.0968, 0.7712], ["O", 0.043, 0.7285, 0.6679], ["O", 0.1512, 0.3324, 0.6259], ["O", 0.1864, 0.3558, 0.9606], ["O", 0.2613, 0.6324, 0.8774], ["N", 0.4516, 0.9488, 0.6303], ["Al", 0.0221, 0.3569, 0.9457], ["Al", 0.1348, 0.8556, 0.6939], ["Al", 0.8239, 0.3246, 0.6412], ["Si", 0.2657, 0.3394, 0.69], ["O", 0.4806, 0.1708, 0.9152], ["O", 0.0644, 0.4144, 0.9117], ["O", 0.6398, 0.3606, 0.7762], ["Al", 0.3544, 0.5139, 0.9468], ["N", 0.3419, 0.6799, 0.9577], ["O", 0.6685, 0.8714, 0.9621], ["O", 0.2709, 0.7666, 0.712], ["O", 0.775, 0.9654, 0.7069], ["Al", 0.4141, 0.5181, 0.7391], ["O", 0.1361, 0.8139, 0.9626], ["O", 0.6188, 0.7926, 0.6291], ["O", 0.684, 0.1083, 0.7568], ["O", 0.3577, 0.4531, 0.6659], ["Al", 0.0025, 0.9896, 0.8988], ["Al", 0.3992, 0.9458, 0.7098], ["O", 0.9635, 0.9047, 0.7855], ["N", 0.249, 0.4475, 0.7175], ["O", 0.2695, 0.2504, 0.8403], ["O", 0.84, 0.7272, 0.6307], ["O", 0.1561, 0.608, 0.8236], ["O", 0.4741, 0.9769, 0.9614], ["O", 0.9731, 0.4925, 0.6276], ["O", 0.5567, 0.4859, 0.7266], ["O", 0.6803, 0.7187, 0.6814], ["Al", 0.9884, 0.5529, 0.8367], ["O", 0.5694, 0.9815, 0.7042], ["O", 0.3086, 0.9802, 0.6815], ["O", 0.0184, 0.8582, 0.916], ["O", 0.4077, 0.0505, 0.7393], ["O", 0.4202, 0.578, 0.8509], ["Si", 0.2003, 0.0942, 0.8525], ["Al", 0.5784, 0.1318, 0.9401], ["Al", 0.6684, 0.6755, 0.6451], ["Al", 0.8152, 0.3851, 0.7104], ["O", 0.4812, 0.1244, 0.7949], ["O", 0.3013, 0.1022, 0.8798], ["Al", 0.9552, 0.7031, 0.7407], ["Si", 0.1033, 0.5557, 0.8942], ["Al", 0.4641, 0.7988, 0.6406], ["O", 0.0424, 0.0194, 0.8636], ["O", 0.9554, 0.6937, 0.8263], ["O", 0.7203, 0.6426, 0.7876], ["N", 0.8292, 0.7772, 0.7372], ["Al", 0.0435, 0.2659, 0.7157], ["O", 0.9529, 0.1637, 0.7841], ["O", 0.4933, 0.5176, 0.9631], ["O", 0.672, 0.2781, 0.9604], ["O", 0.8644, 0.408, 0.6744], ["O", 0.6357, 0.2767, 0.7224], ["O", 0.724, 0.8946, 0.7777], ["O", 0.984, 0.519, 0.8716], ["Al", 0.6738, 0.9368, 0.8967], ["O", 0.9696, 0.6719, 0.7755], ["O", 0.6639, 0.962, 0.8624], ["Al", 0.5969, 0.8297, 0.6976], ["Al", 0.0109, 0.181, 0.6454], ["O", 0.5998, 0.3914, 0.6751], ["Al", 0.6281, 0.2801, 0.8156], ["Al", 0.773, 0.075, 0.786], ["O", 0.9997, 0.0202, 0.6313], ["Al", 0.8352, 0.9958, 0.9479], ["N", 0.853, 0.1831, 0.6328], ["Al", 0.5551, 0.4612, 0.7859], ["Al", 0.4285, 0.4095, 0.8471], ["O", 0.562, 0.5092, 0.627], ["Al", 0.7308, 0.0888, 0.7225], ["O", 0.1113, 0.8668, 0.7307], ["Al", 0.4919, 0.2202, 0.8783], ["O", 0.8385, 0.968, 0.9105], ["O", 0.215, 0.1204, 0.7678], ["O", 0.4258, 0.4877, 0.7736], ["O", 0.1646, 0.5496, 0.6705], ["O", 0.3882, 0.1856, 0.6307], ["Al", 0.0165, 0.5633, 0.6621], ["O", 0.342, 0.2586, 0.7026], ["O", 0.1411, 0.1448, 0.9162], ["Al", 0.309, 0.1545, 0.9184], ["O", 0.5619, 0.1722, 0.8498], ["Si", 0.9982, 0.8297, 0.9491], ["Al", 0.1711, 0.6759, 0.9498], ["Al", 0.5233, 0.3352, 0.707], ["Al", 0.1226, 0.1652, 0.9529], ["Al", 0.3378, 0.009, 0.644], ["O", 0.1325, 0.6792, 0.9155], ["O", 0.0393, 0.5072, 0.9637], ["O", 0.6773, 0.3264, 0.6262], ["Al", 0.2439, 0.485, 0.6459], ["O", 0.2906, 0.1655, 0.9573], ["N", 0.9899, 0.9758, 0.9621], ["Al", 0.6694, 0.6583, 0.7167], ["O", 0.5037, 0.3793, 0.8763], ["O", 0.1647, 0.9078, 0.6281], ["Al", 0.001, 0.8654, 0.6473], ["Al", 0.5693, 0.1839, 0.7594], ["O", 0.4442, 0.7437, 0.6761], ["O", 0.4141, 0.8759, 0.8309], ["Al", 0.0645, 0.829, 0.8028]]}, "structure_after_r2scan": {"lattice_angstrom": [[9.567, 5.524, 0.0], [-9.567, 5.524, 0.0], [0.0, 0.0, 47.52]], "sites_fractional": [["Ga", 0.9988, 0.5009, 0.5898], ["Ga", 0.1695, 0.8429, 0.5913], ["Ga", 0.9997, 0.0022, 0.5922], ["Ga", 0.1637, 0.3325, 0.5881], ["Ga", 0.331, 0.6626, 0.5876], ["Ga", 0.3374, 0.1682, 0.5913], ["Ga", 0.5062, 0.5022, 0.5893], ["Ga", 0.6636, 0.8321, 0.5905], ["Ga", 0.4973, 0.9955, 0.593], ["Ga", 0.6693, 0.3299, 0.5879], ["Ga", 0.8342, 0.672, 0.5914], ["Ga", 0.8334, 0.1644, 0.594], ["N", 0.1654, 0.6712, 0.5779], ["N", 0.3355, 0.0036, 0.5768], ["N", 0.1686, 0.1654, 0.5778], ["N", 0.3361, 0.4966, 0.5762], ["N", 0.4988, 0.831, 0.5764], ["N", 0.5016, 0.3332, 0.5768], ["N", 0.6695, 0.6698, 0.5766], ["N", 0.8322, 0.9984, 0.5782], ["N", 0.6659, 0.1603, 0.5774], ["N", 0.833, 0.5049, 0.5771], ["N", 1.0, 0.836, 0.5776], ["N", 0.9978, 0.3347, 0.5761], ["Ga", 0.1659, 0.6679, 0.536], ["Ga", 0.3344, 0.0008, 0.5362], ["Ga", 0.1671, 0.1656, 0.5362], ["Ga", 0.334, 0.4993, 0.5352], ["Ga", 0.5009, 0.8345, 0.5358], ["Ga", 0.4995, 0.3328, 0.5356], ["Ga", 0.6677, 0.6678, 0.5357], ["Ga", 0.8333, 0.0005, 0.5367], ["Ga", 0.6667, 0.1643, 0.5364], ["Ga", 0.8336, 0.5017, 0.5358], ["Ga", 0.9999, 0.8339, 0.5363], ["Ga", 0.9983, 0.3328, 0.5357], ["N", 0.0, 0.5, 0.5223], ["N", 0.1667, 0.8333, 0.5223], ["N", 0.0, 0.0, 0.5223], ["N", 0.1667, 0.3333, 0.5223], ["N", 0.3333, 0.6667, 0.5223], ["N", 0.3333, 0.1667, 0.5223], ["N", 0.5, 0.5, 0.5223], ["N", 0.6667, 0.8333, 0.5223], ["N", 0.5, 0.0, 0.5223], ["N", 0.6667, 0.3333, 0.5223], ["N", 0.8333, 0.6667, 0.5223], ["N", 0.8333, 0.1667, 0.5223], ["Ga", 0.0, 0.5, 0.4811], ["Ga", 0.1667, 0.8333, 0.4811], ["Ga", 0.0, 0.0, 0.4811], ["Ga", 0.1667, 0.3333, 0.4811], ["Ga", 0.3333, 0.6667, 0.4811], ["Ga", 0.3333, 0.1667, 0.4811], ["Ga", 0.5, 0.5, 0.4811], ["Ga", 0.6667, 0.8333, 0.4811], ["Ga", 0.5, 0.0, 0.4811], ["Ga", 0.6667, 0.3333, 0.4811], ["Ga", 0.8333, 0.6667, 0.4811], ["Ga", 0.8333, 0.1667, 0.4811], ["N", 0.1667, 0.6667, 0.4677], ["N", 0.3333, 1.0, 0.4677], ["N", 0.1667, 0.1667, 0.4677], ["N", 0.3333, 0.5, 0.4677], ["N", 0.5, 0.8333, 0.4677], ["N", 0.5, 0.3333, 0.4677], ["N", 0.6667, 0.6667, 0.4677], ["N", 0.8333, 1.0, 0.4677], ["N", 0.6667, 0.1667, 0.4677], ["N", 0.8333, 0.5, 0.4677], ["N", 0.0, 0.8333, 0.4677], ["N", 1.0, 0.3333, 0.4677], ["Ga", 0.1667, 0.6667, 0.4265], ["Ga", 0.3333, 1.0, 0.4265], ["Ga", 0.1667, 0.1667, 0.4265], ["Ga", 0.3333, 0.5, 0.4265], ["Ga", 0.5, 0.8333, 0.4265], ["Ga", 0.5, 0.3333, 0.4265], ["Ga", 0.6667, 0.6667, 0.4265], ["Ga", 0.8333, 1.0, 0.4265], ["Ga", 0.6667, 0.1667, 0.4265], ["Ga", 0.8333, 0.5, 0.4265], ["Ga", 0.0, 0.8333, 0.4265], ["Ga", 1.0, 0.3333, 0.4265], ["N", 0.0, 0.5, 0.413], ["N", 0.1667, 0.8333, 0.413], ["N", 0.0, 0.0, 0.413], ["N", 0.1667, 0.3333, 0.413], ["N", 0.3333, 0.6667, 0.413], ["N", 0.3333, 0.1667, 0.413], ["N", 0.5, 0.5, 0.413], ["N", 0.6667, 0.8333, 0.413], ["N", 0.5, 0.0, 0.413], ["N", 0.6667, 0.3333, 0.413], ["N", 0.8333, 0.6667, 0.413], ["N", 0.8333, 0.1667, 0.413], ["Ga", 0.0, 0.5, 0.3718], ["Ga", 0.1667, 0.8333, 0.3718], ["Ga", 0.0, 0.0, 0.3718], ["Ga", 0.1667, 0.3333, 0.3718], ["Ga", 0.3333, 0.6667, 0.3718], ["Ga", 0.3333, 0.1667, 0.3718], ["Ga", 0.5, 0.5, 0.3718], ["Ga", 0.6667, 0.8333, 0.3718], ["Ga", 0.5, 0.0, 0.3718], ["Ga", 0.6667, 0.3333, 0.3718], ["Ga", 0.8333, 0.6667, 0.3718], ["Ga", 0.8333, 0.1667, 0.3718], ["N", 0.1667, 0.6667, 0.3584], ["N", 0.3333, 1.0, 0.3584], ["N", 0.1667, 0.1667, 0.3584], ["N", 0.3333, 0.5, 0.3584], ["N", 0.5, 0.8333, 0.3584], ["N", 0.5, 0.3333, 0.3584], ["N", 0.6667, 0.6667, 0.3584], ["N", 0.8333, 1.0, 0.3584], ["N", 0.6667, 0.1667, 0.3584], ["N", 0.8333, 0.5, 0.3584], ["N", 0.0, 0.8333, 0.3584], ["N", 1.0, 0.3333, 0.3584], ["H", 0.3333, 1.0, 0.3369], ["H", 0.1667, 0.1667, 0.3369], ["H", 0.3333, 0.5, 0.3369], ["H", 0.5, 0.8333, 0.3369], ["H", 0.6667, 0.6667, 0.3369], ["H", 0.6667, 0.1667, 0.3369], ["H", 0.8333, 0.5, 0.3369], ["H", 0.0, 0.8333, 0.3369], ["H", 1.0, 0.3333, 0.3369], ["Ga", 0.0001, 0.5012, 0.002], ["Ga", 0.1649, 0.8356, 0.0023], ["Ga", 0.9932, 0.9915, 0.0022], ["Ga", 0.1691, 0.3406, 0.0026], ["Ga", 0.3371, 0.6694, 0.999], ["Ga", 0.3329, 0.169, 0.9968], ["Ga", 0.5023, 0.5005, 0.9997], ["Ga", 0.6649, 0.8328, 0.0011], ["Ga", 0.4995, 0.9987, 0.0004], ["Ga", 0.6668, 0.3236, 0.9968], ["Ga", 0.832, 0.6646, 0.9992], ["Ga", 0.843, 0.1683, 0.9976], ["N", 0.1693, 0.6701, 0.0137], ["N", 0.3329, 0.0044, 0.0126], ["N", 0.1655, 0.1675, 0.0122], ["N", 0.3351, 0.5036, 0.0144], ["N", 0.499, 0.8329, 0.0141], ["N", 0.501, 0.3298, 0.0116], ["N", 0.6687, 0.6679, 0.0134], ["N", 0.8317, 0.999, 0.0143], ["N", 0.6715, 0.1616, 0.0129], ["N", 0.8289, 0.4955, 0.0122], ["N", 0.9979, 0.8294, 0.0153], ["N", 0.0011, 0.3356, 0.0145], ["Ga", 0.1679, 0.6671, 0.0547], ["Ga", 0.334, 0.0017, 0.0542], ["Ga", 0.1674, 0.1669, 0.0542], ["Ga", 0.3342, 0.5014, 0.0549], ["Ga", 0.4998, 0.8332, 0.0547], ["Ga", 0.5006, 0.3324, 0.0533], ["Ga", 0.6674, 0.6672, 0.0543], ["Ga", 0.8326, 0.0005, 0.0547], ["Ga", 0.6682, 0.1663, 0.0538], ["Ga", 0.8317, 0.4991, 0.0538], ["Ga", 0.9992, 0.8322, 0.0554], ["Ga", 0.9993, 0.3327, 0.0551], ["N", 0.0, 0.5, 0.0681], ["N", 0.1667, 0.8333, 0.0681], ["N", 0.0, 0.0, 0.0681], ["N", 0.1667, 0.3333, 0.0681], ["N", 0.3333, 0.6667, 0.0681], ["N", 0.3333, 0.1667, 0.0681], ["N", 0.5, 0.5, 0.0681], ["N", 0.6667, 0.8333, 0.0681], ["N", 0.5, 0.0, 0.0681], ["N", 0.6667, 0.3333, 0.0681], ["N", 0.8333, 0.6667, 0.0681], ["N", 0.8333, 0.1667, 0.0681], ["Ga", 0.0, 0.5, 0.1093], ["Ga", 0.1667, 0.8333, 0.1093], ["Ga", 0.0, 0.0, 0.1093], ["Ga", 0.1667, 0.3333, 0.1093], ["Ga", 0.3333, 0.6667, 0.1093], ["Ga", 0.3333, 0.1667, 0.1093], ["Ga", 0.5, 0.5, 0.1093], ["Ga", 0.6667, 0.8333, 0.1093], ["Ga", 0.5, 0.0, 0.1093], ["Ga", 0.6667, 0.3333, 0.1093], ["Ga", 0.8333, 0.6667, 0.1093], ["Ga", 0.8333, 0.1667, 0.1093], ["N", 0.1667, 0.6667, 0.1228], ["N", 0.3333, 1.0, 0.1228], ["N", 0.1667, 0.1667, 0.1228], ["N", 0.3333, 0.5, 0.1228], ["N", 0.5, 0.8333, 0.1228], ["N", 0.5, 0.3333, 0.1228], ["N", 0.6667, 0.6667, 0.1228], ["N", 0.8333, 1.0, 0.1228], ["N", 0.6667, 0.1667, 0.1228], ["N", 0.8333, 0.5, 0.1228], ["N", 0.0, 0.8333, 0.1228], ["N", 1.0, 0.3333, 0.1228], ["Ga", 0.1667, 0.6667, 0.164], ["Ga", 0.3333, 1.0, 0.164], ["Ga", 0.1667, 0.1667, 0.164], ["Ga", 0.3333, 0.5, 0.164], ["Ga", 0.5, 0.8333, 0.164], ["Ga", 0.5, 0.3333, 0.164], ["Ga", 0.6667, 0.6667, 0.164], ["Ga", 0.8333, 1.0, 0.164], ["Ga", 0.6667, 0.1667, 0.164], ["Ga", 0.8333, 0.5, 0.164], ["Ga", 0.0, 0.8333, 0.164], ["Ga", 1.0, 0.3333, 0.164], ["N", 0.0, 0.5, 0.1774], ["N", 0.1667, 0.8333, 0.1774], ["N", 0.0, 0.0, 0.1774], ["N", 0.1667, 0.3333, 0.1774], ["N", 0.3333, 0.6667, 0.1774], ["N", 0.3333, 0.1667, 0.1774], ["N", 0.5, 0.5, 0.1774], ["N", 0.6667, 0.8333, 0.1774], ["N", 0.5, 0.0, 0.1774], ["N", 0.6667, 0.3333, 0.1774], ["N", 0.8333, 0.6667, 0.1774], ["N", 0.8333, 0.1667, 0.1774], ["Ga", 0.0, 0.5, 0.2186], ["Ga", 0.1667, 0.8333, 0.2186], ["Ga", 0.0, 0.0, 0.2186], ["Ga", 0.1667, 0.3333, 0.2186], ["Ga", 0.3333, 0.6667, 0.2186], ["Ga", 0.3333, 0.1667, 0.2186], ["Ga", 0.5, 0.5, 0.2186], ["Ga", 0.6667, 0.8333, 0.2186], ["Ga", 0.5, 0.0, 0.2186], ["Ga", 0.6667, 0.3333, 0.2186], ["Ga", 0.8333, 0.6667, 0.2186], ["Ga", 0.8333, 0.1667, 0.2186], ["N", 0.1667, 0.6667, 0.2321], ["N", 0.3333, 1.0, 0.2321], ["N", 0.1667, 0.1667, 0.2321], ["N", 0.3333, 0.5, 0.2321], ["N", 0.5, 0.8333, 0.2321], ["N", 0.5, 0.3333, 0.2321], ["N", 0.6667, 0.6667, 0.2321], ["N", 0.8333, 1.0, 0.2321], ["N", 0.6667, 0.1667, 0.2321], ["N", 0.8333, 0.5, 0.2321], ["N", 0.0, 0.8333, 0.2321], ["N", 1.0, 0.3333, 0.2321], ["H", 0.3333, 1.0, 0.2536], ["H", 0.1667, 0.1667, 0.2536], ["H", 0.3333, 0.5, 0.2536], ["H", 0.5, 0.8333, 0.2536], ["H", 0.6667, 0.6667, 0.2536], ["H", 0.6667, 0.1667, 0.2536], ["H", 0.8333, 0.5, 0.2536], ["H", 0.0, 0.8333, 0.2536], ["H", 1.0, 0.3333, 0.2536], ["Al", 0.5406, 0.345, 0.6425], ["Al", 0.2385, 0.986, 0.7562], ["Al", 0.3424, 0.9675, 0.8118], ["O", 0.8767, 0.2569, 0.7184], ["N", 0.0914, 0.237, 0.6812], ["O", 0.5402, 0.398, 0.8211], ["O", 0.8974, 0.5519, 0.7211], ["O", 0.2207, 0.8746, 0.7847], ["O", 0.2007, 0.9761, 0.8294], ["O", 0.6305, 0.0234, 0.9223], ["N", 0.9139, 0.1766, 0.9596], ["O", 0.0088, 0.9149, 0.6849], ["O", 0.697, 0.1211, 0.8134], ["Al", 0.9215, 0.9425, 0.7141], ["Al", 0.8298, 0.5708, 0.8003], ["Al", 0.5872, 0.0215, 0.8406], ["Al", 0.4042, 0.6103, 0.8888], ["O", 0.811, 0.4254, 0.8195], ["O", 0.5263, 0.6937, 0.7261], ["O", 0.3455, 0.477, 0.9118], ["Al", 0.3077, 0.669, 0.8408], ["O", 0.3296, 0.6344, 0.626], ["Al", 0.2851, 0.6233, 0.6992], ["Si", 0.7948, 0.7999, 0.7737], ["Al", 0.5069, 0.8431, 0.9435], ["O", 0.8587, 0.6892, 0.9612], ["O", 0.5211, 0.7686, 0.9082], ["O", 0.0106, 0.1003, 0.7341], ["Al", 0.0468, 0.0914, 0.772], ["O", 0.0404, 0.724, 0.6685], ["O", 0.1495, 0.3292, 0.6266], ["O", 0.1831, 0.353, 0.9607], ["O", 0.2575, 0.6299, 0.8775], ["N", 0.4497, 0.9448, 0.6308], ["Al", 0.0193, 0.3545, 0.9457], ["Al", 0.1317, 0.8506, 0.6945], ["Al", 0.8225, 0.3209, 0.642], ["Si", 0.2637, 0.3358, 0.6907], ["O", 0.4746, 0.1666, 0.9154], ["O", 0.0619, 0.4123, 0.9118], ["O", 0.6348, 0.3552, 0.7765], ["Al", 0.3506, 0.5113, 0.9467], ["N", 0.3382, 0.6773, 0.9579], ["O", 0.6648, 0.8703, 0.9623], ["O", 0.2667, 0.7622, 0.7124], ["O", 0.7717, 0.9602, 0.7077], ["Al", 0.4102, 0.5136, 0.7399], ["O", 0.1318, 0.8112, 0.9626], ["O", 0.6164, 0.7879, 0.6295], ["O", 0.6809, 0.1034, 0.7575], ["O", 0.3556, 0.4489, 0.6664], ["Al", 0.997, 0.9855, 0.8988], ["Al", 0.3957, 0.9411, 0.7105], ["O", 0.9589, 0.8991, 0.7864], ["N", 0.246, 0.4434, 0.718], ["O", 0.265, 0.2457, 0.8407], ["O", 0.8384, 0.7245, 0.6311], ["O", 0.1516, 0.6024, 0.8236], ["O", 0.472, 0.9748, 0.9616], ["O", 0.9708, 0.4891, 0.6284], ["O", 0.5531, 0.4814, 0.7272], ["O", 0.6765, 0.7135, 0.682], ["Al", 0.9841, 0.5473, 0.8368], ["O", 0.5656, 0.9761, 0.7052], ["O", 0.3054, 0.9751, 0.682], ["O", 0.0129, 0.8539, 0.9159], ["O", 0.4033, 0.0454, 0.7399], ["O", 0.4148, 0.5733, 0.851], ["Si", 0.195, 0.089, 0.8526], ["Al", 0.5745, 0.1288, 0.9399], ["Al", 0.6667, 0.6714, 0.6457], ["Al", 0.8128, 0.3796, 0.7112], ["O", 0.4759, 0.1195, 0.7952], ["O", 0.295, 0.097, 0.8803], ["Al", 0.9509, 0.6976, 0.7413], ["Si", 0.0994, 0.5528, 0.8942], ["Al", 0.4622, 0.7948, 0.6414], ["O", 0.0369, 0.015, 0.8636], ["O", 0.951, 0.6883, 0.8269], ["O", 0.7158, 0.6372, 0.7883], ["N", 0.8258, 0.7728, 0.7379], ["Al", 0.0416, 0.2611, 0.7166], ["O", 0.9499, 0.1582, 0.7853], ["O", 0.4884, 0.513, 0.963], ["O", 0.6676, 0.2742, 0.9606], ["O", 0.8628, 0.4034, 0.6752], ["O", 0.6331, 0.2722, 0.7231], ["O", 0.7201, 0.8896, 0.7787], ["O", 0.9792, 0.5145, 0.8717], ["Al", 0.6686, 0.932, 0.8968], ["O", 0.9643, 0.666, 0.7761], ["O", 0.6593, 0.9569, 0.8625], ["Al", 0.5936, 0.825, 0.6984], ["Al", 0.0103, 0.1774, 0.6464], ["O", 0.598, 0.387, 0.6758], ["Al", 0.6235, 0.2748, 0.8159], ["Al", 0.7702, 0.0708, 0.7868], ["O", 0.9992, 0.0169, 0.6319], ["Al", 0.8312, 0.994, 0.9478], ["N", 0.8537, 0.1809, 0.6332], ["Al", 0.5504, 0.4556, 0.7865], ["Al", 0.4241, 0.4052, 0.8474], ["O", 0.5619, 0.5054, 0.6274], ["Al", 0.7278, 0.0838, 0.7232], ["O", 0.107, 0.8614, 0.7313], ["Al", 0.4858, 0.2156, 0.8785], ["O", 0.8334, 0.9639, 0.9106], ["O", 0.2106, 0.114, 0.7689], ["O", 0.4206, 0.4815, 0.7744], ["O", 0.1627, 0.5464, 0.6711], ["O", 0.3874, 0.1818, 0.6312], ["Al", 0.014, 0.5589, 0.663], ["O", 0.3399, 0.2549, 0.7033], ["O", 0.136, 0.1406, 0.9162], ["Al", 0.3036, 0.1502, 0.9186], ["O", 0.5558, 0.1666, 0.8501], ["Si", 0.9936, 0.8262, 0.949], ["Al", 0.1676, 0.6738, 0.9496], ["Al", 0.521, 0.331, 0.7077], ["Al", 0.1183, 0.1621, 0.9528], ["Al", 0.336, 0.005, 0.6446], ["O", 0.1277, 0.6764, 0.9154], ["O", 0.0374, 0.505, 0.9638], ["O", 0.6759, 0.3228, 0.627], ["Al", 0.2419, 0.4813, 0.6467], ["O", 0.2858, 0.162, 0.9575], ["N", 0.9856, 0.9726, 0.9621], ["Al", 0.6661, 0.6534, 0.7172], ["O", 0.4974, 0.3744, 0.8768], ["O", 0.1632, 0.9049, 0.6286], ["Al", 0.9994, 0.8617, 0.648], ["Al", 0.5654, 0.1783, 0.7599], ["O", 0.4414, 0.7389, 0.6768], ["O", 0.4094, 0.8714, 0.8313], ["Al", 0.0599, 0.823, 0.8033]]}, "definitions": "The barrier for holes is the channel's valence edge less the insulator's, and that for electrons is the insulator's conduction edge less the channel's. By our own rule, the glass's valence edge passes over one filled level for every 20 anions, which in oxides usually puts it 0.2 to 0.7 eV under the highest, and with nitrogen can put it further. Its conduction edge passes over up to as many empty levels that are spread over fewer than ten atoms.", "run_times": ["r²SCAN and HSE06 on the channel's crystal (4 atoms): 11 s on 16 vCPUs (Intel Xeon).", "melt, quench and vibrations of the glass with PET-MAD, 6 runs (124 atoms): 2,139 to 3,249 s each on 4 vCPUs (AMD EPYC).", "r²SCAN relaxation of the glass in the DFT code, 6 runs (124 atoms): 115 to 525 s each on 16 vCPUs (AMD EPYC, Intel Xeon).", "levels of the glass in the DFT code, once with HSE06 and twice with dielectric-dependent PBE0, 6 runs (124 atoms): 134 to 297 s each on 16 vCPUs (AMD EPYC).", "melt and quench of the insulator on the channel with PET-MAD, 10 runs (303 atoms): 1,442 to 3,400 s each on 16 vCPUs (AMD EPYC).", "r²SCAN relaxation of the stack in the DFT code, 10 runs (393 atoms): 274 to 1,397 s each on 16 vCPUs (AMD EPYC, Intel Xeon)."]}